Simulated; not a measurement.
{"series": "A molecule breaks one of a surface atom's bonds (the etchant: H₂O; the surface: Ge(111), with one H on each top Ge atom; the site: 1; the bond: to *Ge (a back bond); the atom's end groups: (OH)₂; the atom's bonds to the solid: 2; the earlier steps: 1 × H₂O)", "what_changes": "the proton's relay", "about": "These values are gathered from the members' own records, and the series may have further members that aren't given here. A pair of members is compared in the methods that have both. The methods disagree on it if two put it in opposite orders, each by more than any stated margin, and it's otherwise too close to tell if one is within that margin. Signs are counted likewise. A percentage is null where the mean size is within the margin. Agreement between methods doesn't show that they're right.", "quantities": [{"quantity": "the barrier from the lowest earlier minimum on the surface to the saddle, in eV", "methods_and_checks": ["Plane-wave PAW DFT on slabs in VASP 6.6.1, with no zero-point terms. A learned potential proposed the structures, r²SCAN+rVV10 converged them, and any other method is a single point on those. Where 17 saddles from the same search were set against experiments, mostly for small molecules on silicon and metals, r²SCAN+rVV10's energy from the gas was off by 0.38 eV on average (70% of their mean size), and too low in 16. Against seven measured activation energies of eliminations from silanes, halodisilanes and germanes in the gas, r²SCAN+rVV10 with zero-point terms was off by 0.18 eV on average (8%), and missed our mark on the changes between like reactions (0.28 eV off, or about 100% of their mean size). On those molecules ωB97M-V (7%) and CCSD(T) (5%) met our marks. The highest step of one atom's removal didn't predict the measured activation energies of eight whole etches of Si and SiO₂, and missed our mark. Three of those, all by halogens or their atoms, had a stage for which no path to a stable product was found, and the other five were off by 0.8 eV on average (about 80%). These checks, and any counts of repeated searches, are from calculations in our DFT code, another code. The quickest 26 of 28 steps that were searched afresh in both codes had the same sort of outcome, though in one a search found only a part of the path. Their r²SCAN+rVV10 barriers and other energies differed by a mean 0.018 eV (under 2%), and by at most 0.05 eV but for two reaction energies (0.13 and 0.28 eV), whose searches probably found different products. The other 2 weren't compared. RPBE has no dispersion term, so can put a state that dispersion binds, as it does a large adsorbed molecule, far too high. The methods' agreement is therefore also counted without it. A value “on a cluster” is a hybrid's on the slab, corrected to the named method on a cluster that is cut from it, and so isn't independent of that hybrid's."], "members": [{"member": "H₂O", "r²SCAN+rVV10": 1.84, "HSE06-D3(BJ)": 2.06, "rev-vdW-DF2": 1.82, "RPBE": 2.13, "ωB97M-V on a cluster": 2.09}, {"member": "NH₃", "note": "Only a later part of the step has a saddle."}, {"member": "none", "r²SCAN+rVV10": 1.56, "HSE06-D3(BJ)": 1.71, "rev-vdW-DF2": 1.54, "RPBE": 1.72, "ωB97M-V on a cluster": 1.72}], "agreement": {"margin": 0.03, "all methods but RPBE and ωB97M-V on a cluster": {"on_each_member's_sign": {"agree": 2, "disagree": 0}, "on_each_pair's_order": {"agree": 1, "disagree": 0}}, "all methods": {"on_each_member's_sign": {"agree": 2, "disagree": 0}, "on_each_pair's_order": {"agree": 1, "disagree": 0}}, "HSE06-D3(BJ) against r²SCAN+rVV10": {"on_each_member's_sign": {"agree": 2, "disagree": 0}, "on_each_pair's_order": {"agree": 1, "disagree": 0}, "mean_difference": 0.185, "mean_absolute_difference_as_percent_of_the_mean_size": 10.9, "mean_absolute_difference_in_changes_between_members_as_percent_of_their_mean_size": 25.0}, "rev-vdW-DF2 against r²SCAN+rVV10": {"on_each_member's_sign": {"agree": 2, "disagree": 0}, "on_each_pair's_order": {"agree": 1, "disagree": 0}, "mean_difference": -0.02, "mean_absolute_difference_as_percent_of_the_mean_size": 1.2, "mean_absolute_difference_in_changes_between_members_as_percent_of_their_mean_size": 0.0}, "RPBE against r²SCAN+rVV10": {"on_each_member's_sign": {"agree": 2, "disagree": 0}, "on_each_pair's_order": {"agree": 1, "disagree": 0}, "mean_difference": 0.225, "mean_absolute_difference_as_percent_of_the_mean_size": 13.2, "mean_absolute_difference_in_changes_between_members_as_percent_of_their_mean_size": 46.4}, "ωB97M-V on a cluster against r²SCAN+rVV10": {"on_each_member's_sign": {"agree": 2, "disagree": 0}, "on_each_pair's_order": {"agree": 1, "disagree": 0}, "mean_difference": 0.205, "mean_absolute_difference_as_percent_of_the_mean_size": 12.1, "mean_absolute_difference_in_changes_between_members_as_percent_of_their_mean_size": 32.1}}}, {"quantity": "the largest rise on the whole way from the reactants to the products, any desorption included, in eV", "methods_and_checks": ["Plane-wave PAW DFT on slabs in VASP 6.6.1, with no zero-point terms. A learned potential proposed the structures, r²SCAN+rVV10 converged them, and any other method is a single point on those. Where 17 saddles from the same search were set against experiments, mostly for small molecules on silicon and metals, r²SCAN+rVV10's energy from the gas was off by 0.38 eV on average (70% of their mean size), and too low in 16. Against seven measured activation energies of eliminations from silanes, halodisilanes and germanes in the gas, r²SCAN+rVV10 with zero-point terms was off by 0.18 eV on average (8%), and missed our mark on the changes between like reactions (0.28 eV off, or about 100% of their mean size). On those molecules ωB97M-V (7%) and CCSD(T) (5%) met our marks. The highest step of one atom's removal didn't predict the measured activation energies of eight whole etches of Si and SiO₂, and missed our mark. Three of those, all by halogens or their atoms, had a stage for which no path to a stable product was found, and the other five were off by 0.8 eV on average (about 80%). These checks, and any counts of repeated searches, are from calculations in our DFT code, another code. The quickest 26 of 28 steps that were searched afresh in both codes had the same sort of outcome, though in one a search found only a part of the path. Their r²SCAN+rVV10 barriers and other energies differed by a mean 0.018 eV (under 2%), and by at most 0.05 eV but for two reaction energies (0.13 and 0.28 eV), whose searches probably found different products. The other 2 weren't compared. RPBE has no dispersion term, so can put a state that dispersion binds, as it does a large adsorbed molecule, far too high. The methods' agreement is therefore also counted without it. A value “on a cluster” is a hybrid's on the slab, corrected to the named method on a cluster that is cut from it, and so isn't independent of that hybrid's."], "members": [{"member": "H₂O", "r²SCAN+rVV10": 1.84, "HSE06-D3(BJ)": 2.06, "rev-vdW-DF2": 1.82, "RPBE": 2.13, "ωB97M-V on a cluster": 2.09}, {"member": "NH₃", "note": "Only a later part of the step has a saddle."}, {"member": "none", "r²SCAN+rVV10": 1.56, "HSE06-D3(BJ)": 1.71, "rev-vdW-DF2": 1.54, "RPBE": 1.72, "ωB97M-V on a cluster": 1.72}], "agreement": {"margin": 0.03, "all methods but RPBE and ωB97M-V on a cluster": {"on_each_member's_sign": {"agree": 2, "disagree": 0}, "on_each_pair's_order": {"agree": 1, "disagree": 0}}, "all methods": {"on_each_member's_sign": {"agree": 2, "disagree": 0}, "on_each_pair's_order": {"agree": 1, "disagree": 0}}, "HSE06-D3(BJ) against r²SCAN+rVV10": {"on_each_member's_sign": {"agree": 2, "disagree": 0}, "on_each_pair's_order": {"agree": 1, "disagree": 0}, "mean_difference": 0.185, "mean_absolute_difference_as_percent_of_the_mean_size": 10.9, "mean_absolute_difference_in_changes_between_members_as_percent_of_their_mean_size": 25.0}, "rev-vdW-DF2 against r²SCAN+rVV10": {"on_each_member's_sign": {"agree": 2, "disagree": 0}, "on_each_pair's_order": {"agree": 1, "disagree": 0}, "mean_difference": -0.02, "mean_absolute_difference_as_percent_of_the_mean_size": 1.2, "mean_absolute_difference_in_changes_between_members_as_percent_of_their_mean_size": 0.0}, "RPBE against r²SCAN+rVV10": {"on_each_member's_sign": {"agree": 2, "disagree": 0}, "on_each_pair's_order": {"agree": 1, "disagree": 0}, "mean_difference": 0.225, "mean_absolute_difference_as_percent_of_the_mean_size": 13.2, "mean_absolute_difference_in_changes_between_members_as_percent_of_their_mean_size": 46.4}, "ωB97M-V on a cluster against r²SCAN+rVV10": {"on_each_member's_sign": {"agree": 2, "disagree": 0}, "on_each_pair's_order": {"agree": 1, "disagree": 0}, "mean_difference": 0.205, "mean_absolute_difference_as_percent_of_the_mean_size": 12.1, "mean_absolute_difference_in_changes_between_members_as_percent_of_their_mean_size": 32.1}}}, {"quantity": "the saddle's energy from the gas, in eV", "methods_and_checks": ["Plane-wave PAW DFT on slabs in VASP 6.6.1, with no zero-point terms. A learned potential proposed the structures, r²SCAN+rVV10 converged them, and any other method is a single point on those. Where 17 saddles from the same search were set against experiments, mostly for small molecules on silicon and metals, r²SCAN+rVV10's energy from the gas was off by 0.38 eV on average (70% of their mean size), and too low in 16. Against seven measured activation energies of eliminations from silanes, halodisilanes and germanes in the gas, r²SCAN+rVV10 with zero-point terms was off by 0.18 eV on average (8%), and missed our mark on the changes between like reactions (0.28 eV off, or about 100% of their mean size). On those molecules ωB97M-V (7%) and CCSD(T) (5%) met our marks. The highest step of one atom's removal didn't predict the measured activation energies of eight whole etches of Si and SiO₂, and missed our mark. Three of those, all by halogens or their atoms, had a stage for which no path to a stable product was found, and the other five were off by 0.8 eV on average (about 80%). These checks, and any counts of repeated searches, are from calculations in our DFT code, another code. The quickest 26 of 28 steps that were searched afresh in both codes had the same sort of outcome, though in one a search found only a part of the path. Their r²SCAN+rVV10 barriers and other energies differed by a mean 0.018 eV (under 2%), and by at most 0.05 eV but for two reaction energies (0.13 and 0.28 eV), whose searches probably found different products. The other 2 weren't compared. RPBE has no dispersion term, so can put a state that dispersion binds, as it does a large adsorbed molecule, far too high. The methods' agreement is therefore also counted without it. A value “on a cluster” is a hybrid's on the slab, corrected to the named method on a cluster that is cut from it, and so isn't independent of that hybrid's."], "members": [{"member": "H₂O", "r²SCAN+rVV10": 0.82, "HSE06-D3(BJ)": 1.1, "rev-vdW-DF2": 0.86, "RPBE": 1.76, "ωB97M-V on a cluster": 1.16}, {"member": "NH₃", "note": "Only a later part of the step has a saddle."}, {"member": "none", "r²SCAN+rVV10": 1.07, "HSE06-D3(BJ)": 1.24, "rev-vdW-DF2": 1.07, "RPBE": 1.48, "ωB97M-V on a cluster": 1.27}], "agreement": {"margin": 0.03, "all methods but RPBE and ωB97M-V on a cluster": {"on_each_member's_sign": {"agree": 2, "disagree": 0}, "on_each_pair's_order": {"agree": 1, "disagree": 0}}, "all methods": {"on_each_member's_sign": {"agree": 2, "disagree": 0}, "on_each_pair's_order": {"agree": 0, "disagree": 1}}, "HSE06-D3(BJ) against r²SCAN+rVV10": {"on_each_member's_sign": {"agree": 2, "disagree": 0}, "on_each_pair's_order": {"agree": 1, "disagree": 0}, "mean_difference": 0.225, "mean_absolute_difference_as_percent_of_the_mean_size": 23.8, "mean_absolute_difference_in_changes_between_members_as_percent_of_their_mean_size": 44.0}, "rev-vdW-DF2 against r²SCAN+rVV10": {"on_each_member's_sign": {"agree": 2, "disagree": 0}, "on_each_pair's_order": {"agree": 1, "disagree": 0}, "mean_difference": 0.02, "mean_absolute_difference_as_percent_of_the_mean_size": 2.1, "mean_absolute_difference_in_changes_between_members_as_percent_of_their_mean_size": 16.0}, "RPBE against r²SCAN+rVV10": {"on_each_member's_sign": {"agree": 2, "disagree": 0}, "on_each_pair's_order": {"agree": 0, "disagree": 1}, "mean_difference": 0.675, "mean_absolute_difference_as_percent_of_the_mean_size": 71.4, "mean_absolute_difference_in_changes_between_members_as_percent_of_their_mean_size": 212.0}, "ωB97M-V on a cluster against r²SCAN+rVV10": {"on_each_member's_sign": {"agree": 2, "disagree": 0}, "on_each_pair's_order": {"agree": 1, "disagree": 0}, "mean_difference": 0.27, "mean_absolute_difference_as_percent_of_the_mean_size": 28.6, "mean_absolute_difference_in_changes_between_members_as_percent_of_their_mean_size": 56.0}}}, {"quantity": "the adsorption energy, in eV", "methods_and_checks": ["Plane-wave PAW DFT on slabs in VASP 6.6.1, with no zero-point terms. A learned potential proposed the structures, r²SCAN+rVV10 converged them, and any other method is a single point on those. Where 17 saddles from the same search were set against experiments, mostly for small molecules on silicon and metals, r²SCAN+rVV10's energy from the gas was off by 0.38 eV on average (70% of their mean size), and too low in 16. Against seven measured activation energies of eliminations from silanes, halodisilanes and germanes in the gas, r²SCAN+rVV10 with zero-point terms was off by 0.18 eV on average (8%), and missed our mark on the changes between like reactions (0.28 eV off, or about 100% of their mean size). On those molecules ωB97M-V (7%) and CCSD(T) (5%) met our marks. The highest step of one atom's removal didn't predict the measured activation energies of eight whole etches of Si and SiO₂, and missed our mark. Three of those, all by halogens or their atoms, had a stage for which no path to a stable product was found, and the other five were off by 0.8 eV on average (about 80%). These checks, and any counts of repeated searches, are from calculations in our DFT code, another code. The quickest 26 of 28 steps that were searched afresh in both codes had the same sort of outcome, though in one a search found only a part of the path. Their r²SCAN+rVV10 barriers and other energies differed by a mean 0.018 eV (under 2%), and by at most 0.05 eV but for two reaction energies (0.13 and 0.28 eV), whose searches probably found different products. The other 2 weren't compared. RPBE has no dispersion term, so can put a state that dispersion binds, as it does a large adsorbed molecule, far too high. The methods' agreement is therefore also counted without it. A value “on a cluster” is a hybrid's on the slab, corrected to the named method on a cluster that is cut from it, and so isn't independent of that hybrid's."], "members": [{"member": "H₂O", "r²SCAN+rVV10": -1.02, "HSE06-D3(BJ)": -0.96, "rev-vdW-DF2": -0.96, "RPBE": -0.36, "ωB97M-V on a cluster": -0.93}, {"member": "NH₃", "note": "Its own record lists a doubt. Its path starts with one bond already parted, for which no saddle was located.", "r²SCAN+rVV10": -0.98, "HSE06-D3(BJ)": -0.96, "rev-vdW-DF2": -0.94, "RPBE": -0.36, "ωB97M-V on a cluster": -0.9}, {"member": "none", "r²SCAN+rVV10": -0.49, "HSE06-D3(BJ)": -0.46, "rev-vdW-DF2": -0.47, "RPBE": -0.24, "ωB97M-V on a cluster": -0.44}], "agreement": {"margin": 0.03, "all methods but RPBE and ωB97M-V on a cluster": {"on_each_member's_sign": {"agree": 3, "disagree": 0}, "on_each_pair's_order": {"agree": 2, "disagree": 0, "too_close_to_tell": 1}}, "all methods": {"on_each_member's_sign": {"agree": 3, "disagree": 0}, "on_each_pair's_order": {"agree": 2, "disagree": 0, "too_close_to_tell": 1}}, "HSE06-D3(BJ) against r²SCAN+rVV10": {"on_each_member's_sign": {"agree": 3, "disagree": 0}, "on_each_pair's_order": {"agree": 2, "disagree": 0, "too_close_to_tell": 1}, "mean_difference": 0.0367, "mean_absolute_difference_as_percent_of_the_mean_size": 4.4, "mean_absolute_difference_in_changes_between_members_as_percent_of_their_mean_size": 7.5}, "rev-vdW-DF2 against r²SCAN+rVV10": {"on_each_member's_sign": {"agree": 3, "disagree": 0}, "on_each_pair's_order": {"agree": 2, "disagree": 0, "too_close_to_tell": 1}, "mean_difference": 0.04, "mean_absolute_difference_as_percent_of_the_mean_size": 4.8, "mean_absolute_difference_in_changes_between_members_as_percent_of_their_mean_size": 7.5}, "RPBE against r²SCAN+rVV10": {"on_each_member's_sign": {"agree": 3, "disagree": 0}, "on_each_pair's_order": {"agree": 2, "disagree": 0, "too_close_to_tell": 1}, "mean_difference": 0.51, "mean_absolute_difference_as_percent_of_the_mean_size": 61.4, "mean_absolute_difference_in_changes_between_members_as_percent_of_their_mean_size": 77.4}, "ωB97M-V on a cluster against r²SCAN+rVV10": {"on_each_member's_sign": {"agree": 3, "disagree": 0}, "on_each_pair's_order": {"agree": 2, "disagree": 0, "too_close_to_tell": 1}, "mean_difference": 0.0733, "mean_absolute_difference_as_percent_of_the_mean_size": 8.8, "mean_absolute_difference_in_changes_between_members_as_percent_of_their_mean_size": 7.5}}}, {"quantity": "the reaction energy, in eV", "methods_and_checks": ["Plane-wave PAW DFT on slabs in VASP 6.6.1, with no zero-point terms. A learned potential proposed the structures, r²SCAN+rVV10 converged them, and any other method is a single point on those. Where 17 saddles from the same search were set against experiments, mostly for small molecules on silicon and metals, r²SCAN+rVV10's energy from the gas was off by 0.38 eV on average (70% of their mean size), and too low in 16. Against seven measured activation energies of eliminations from silanes, halodisilanes and germanes in the gas, r²SCAN+rVV10 with zero-point terms was off by 0.18 eV on average (8%), and missed our mark on the changes between like reactions (0.28 eV off, or about 100% of their mean size). On those molecules ωB97M-V (7%) and CCSD(T) (5%) met our marks. The highest step of one atom's removal didn't predict the measured activation energies of eight whole etches of Si and SiO₂, and missed our mark. Three of those, all by halogens or their atoms, had a stage for which no path to a stable product was found, and the other five were off by 0.8 eV on average (about 80%). These checks, and any counts of repeated searches, are from calculations in our DFT code, another code. The quickest 26 of 28 steps that were searched afresh in both codes had the same sort of outcome, though in one a search found only a part of the path. Their r²SCAN+rVV10 barriers and other energies differed by a mean 0.018 eV (under 2%), and by at most 0.05 eV but for two reaction energies (0.13 and 0.28 eV), whose searches probably found different products. The other 2 weren't compared. RPBE has no dispersion term, so can put a state that dispersion binds, as it does a large adsorbed molecule, far too high. The methods' agreement is therefore also counted without it. A value “on a cluster” is a hybrid's on the slab, corrected to the named method on a cluster that is cut from it, and so isn't independent of that hybrid's. A relay comes back unchanged, so it can't change this energy. Any differences here only show which forms of the surface and the product each case's search found."], "members": [{"member": "H₂O", "note": "It's to the lowest product found, which is at another bond or site than the path. The path's own is +0.28 eV in r²SCAN+rVV10.", "r²SCAN+rVV10": 0.2, "HSE06-D3(BJ)": 0.31, "rev-vdW-DF2": 0.3, "RPBE": 0.64}, {"member": "NH₃", "note": "Its own record lists a doubt.", "r²SCAN+rVV10": 0.19, "HSE06-D3(BJ)": 0.31, "rev-vdW-DF2": 0.28, "RPBE": 0.63, "ωB97M-V on a cluster": 0.14}, {"member": "none", "r²SCAN+rVV10": 0.2, "HSE06-D3(BJ)": 0.31, "rev-vdW-DF2": 0.29, "RPBE": 0.64, "ωB97M-V on a cluster": 0.14}], "agreement": {"margin": 0.03, "all methods but RPBE and ωB97M-V on a cluster": {"on_each_member's_sign": {"agree": 3, "disagree": 0}, "on_each_pair's_order": {"agree": 0, "disagree": 0, "too_close_to_tell": 3}}, "all methods": {"on_each_member's_sign": {"agree": 3, "disagree": 0}, "on_each_pair's_order": {"agree": 0, "disagree": 0, "too_close_to_tell": 3}}, "HSE06-D3(BJ) against r²SCAN+rVV10": {"on_each_member's_sign": {"agree": 3, "disagree": 0}, "on_each_pair's_order": {"agree": 0, "disagree": 0, "too_close_to_tell": 3}, "mean_difference": 0.113, "mean_absolute_difference_as_percent_of_the_mean_size": 57.6, "mean_absolute_difference_in_changes_between_members_as_percent_of_their_mean_size": null}, "rev-vdW-DF2 against r²SCAN+rVV10": {"on_each_member's_sign": {"agree": 3, "disagree": 0}, "on_each_pair's_order": {"agree": 0, "disagree": 0, "too_close_to_tell": 3}, "mean_difference": 0.0933, "mean_absolute_difference_as_percent_of_the_mean_size": 47.5, "mean_absolute_difference_in_changes_between_members_as_percent_of_their_mean_size": null}, "RPBE against r²SCAN+rVV10": {"on_each_member's_sign": {"agree": 3, "disagree": 0}, "on_each_pair's_order": {"agree": 0, "disagree": 0, "too_close_to_tell": 3}, "mean_difference": 0.44, "mean_absolute_difference_as_percent_of_the_mean_size": 223.7, "mean_absolute_difference_in_changes_between_members_as_percent_of_their_mean_size": null}, "ωB97M-V on a cluster against r²SCAN+rVV10": {"on_each_member's_sign": {"agree": 2, "disagree": 0}, "on_each_pair's_order": {"agree": 0, "disagree": 0, "too_close_to_tell": 1}, "mean_difference": -0.055, "mean_absolute_difference_as_percent_of_the_mean_size": 28.2, "mean_absolute_difference_in_changes_between_members_as_percent_of_their_mean_size": null}}}]}